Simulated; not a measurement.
{"formula": "SrMgZn2In", "space_group": "Imm2", "property": "orbital make-up of the electronic states", "method": {"name": "r²SCAN, with Löwdin's projections of the states", "program": "our DFT code", "known_error": "In our tests on 61 crystals, our DFT code and VASP agreed within 0.05 eV on a centre and 1 point on a share nine times in ten, but another choice of orbitals often changes a share by 10 to 60% of itself, and typically moves a centre by 0.1 eV, or by 0.3 for an early metal's d and 0.7 for a metal's p."}, "notes": ["Our DFT code projects the states on free atoms' orbitals, made orthogonal by Löwdin's method, and our own script averages over energy, so counts and shares are approximate.", "A shell's centre is the mean energy of the middle 80% of its filled states, over all its element's atoms, and its marks are the means around their 10% and 90% points. Its count includes its share of the bonds, so a formally empty shell has one too.", "In our tests against measurement (in arXiv:1505.05245 and arXiv:2007.11150), r²SCAN put the d states of Zn and Cd 1.6 to 3.2 eV too high.", "Energies are from the Fermi level, and states are counted down to −17 eV. A shell may have gaps between its marks, so its centre is a mean and needn't be a level. Weight in a distant band can pull a mark far out, and the centre too.", "Densities of states are of both spins, and are converged to about 5%, except beside narrow peaks and in dips. Those at the Fermi level are averaged over about 0.1 eV, so beside a steep edge they take in its tail.", "The rest of the states lies in shells that aren't named, such as most elements' outer s, or in no orbital, as between the atoms. Most metals' empty p shells aren't projected on, so their neighbours' counts and shares take in part of that weight.", "The empty d shell of Sr is projected on for the shares, and not for the counts.", "The d shell of Sr is wide enough to take in part of the neighbours' states, so its weight at the Fermi level can be too high.", "These states are calculated without spin–orbit coupling, which would split In 5p."], "structure": {"cell": {"a": 4.141, "b": 4.614, "c": 12.389}, "sites": [["Sr", "2a", 0, 0, 0], ["Mg", "2b", 0, 0.5, 0.2387], ["Zn", "2a", 0, 0, 0.599], ["Zn", "2b", 0, 0.5, 0.7171], ["In", "2a", 0, 0, 0.3771]], "relaxed_in": "r²SCAN", "starting_structure": "a calculated one from the Alexandria database"}, "values": {"filled_shells": {"Zn 3d": {"electrons_per_atom": 10.0, "centre_eV": -7.31, "lower_mark_eV": -7.5, "upper_mark_eV": -7.0}, "In 5s": {"electrons_per_atom": 1.7, "centre_eV": -5.45, "lower_mark_eV": -7.6, "upper_mark_eV": -2.0}, "In 5p": {"electrons_per_atom": 3.4, "centre_eV": -1.82, "lower_mark_eV": -4.9, "upper_mark_eV": -0.3}}, "states_at_the_fermi_level_per_eV_per_atom": 0.47, "mean_states_per_eV_per_atom_in_ranges_from_the_fermi_level": {"−1.5 to 0 eV": 0.48, "−0.3 to 0 eV": 0.49, "0 to 0.3 eV": 0.44, "0 to 1.5 eV": 0.33}, "shares_at_the_fermi_level_percent": {"In 5p": 35, "Sr 4d": 28, "In 5s": 2, "Zn 3d": 1, "the rest": 35}, "states_at_the_fermi_level_per_eV_per_atom_of_its_element": {"Sr 4d": 0.65, "Zn 3d": 0.007, "In 5s": 0.037, "In 5p": 0.82}}, "ground_state": {"method": "r²SCAN", "program": "our DFT code", "energy_above_hull_meV_per_atom": 69, "magnetic_order": "none"}, "notes_on_the_results": {"notes": ["Within 1.5 eV of the Fermi level the density of states, per eV and atom and averaged over about 0.1 eV, is highest (0.59) at −0.65 eV. It stays above half of that from −2.33 to +1.08 eV, which reaches beyond those 1.5 eV. Within 1.5 eV of the Fermi level it is lowest (0.23) at +1.20 eV."]}, "run_times": {"this_property": ["Our DFT code, r²SCAN single point with density of states, 2 runs (5 atoms, 9×9×9 k-mesh, 17×17×17 k-mesh for the density of states): 30 to 31 s each on 16 vCPUs (AMD EPYC).", "Of these, the runs added for the analysis of the shells (methods run: r²SCAN) used 8.3 vCPU-minutes.", "Of these, the runs added for the analysis of the Fermi level (methods run: r²SCAN) used 8.0 vCPU-minutes.", "A calculation may also rest on runs that weren't added for it."]}}